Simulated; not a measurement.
{"formula": "YGeSe", "space_group": "I4/mmm", "property": "electric field gradients and quadrupole couplings", "method": {"name": "r²SCAN", "program": "dft", "known_error": "In our tests on 74 crystals, 83 quadrupole couplings of various elements lay typically 10% from the measured ones, and within 25% four times in five, though small ones can be far off."}, "notes": ["The gradients are for atoms at rest. Vzz is the tensor's principal value of largest size. A coupling is the size of eQVzz/h, for the isotope's tabulated quadrupole moment Q (Stone, IAEA, INDC(NDS)-0833, 2021)."], "caution": "Some of these results are doubtful; see the notes after them.", "structure": {"cell": {"a": 3.859, "c": 18.243}, "sites": [["Y", "4e", 0, 0, 0.1422], ["Ge", "4c", 0, 0.5, 0], ["Se", "4e", 0, 0, 0.311]], "relaxed_in": "r²SCAN", "starting_structure": "a calculated one from the Alexandria database"}, "values": {"sites": {"Y": {"Vzz_1e21_V_per_m2": 3.03, "asymmetry": 0.0}, "Ge": {"Vzz_1e21_V_per_m2": -14.9, "asymmetry": 0.35, "Vzz_axis": "along c", "isotope": "73Ge", "quadrupole_coupling_size_MHz": 70.6, "highest_NQR_line_MHz": 11.7}, "Se": {"Vzz_1e21_V_per_m2": -3.77, "asymmetry": 0.0}}}, "ground_state": {"method": "r²SCAN", "program": "dft", "energy_above_hull_meV_per_atom": 120, "magnetic_order": "none"}, "notes_on_the_results": {"notes": ["By Löwdin's projections, Ge's p orbital along the axis of Vzz holds 1.17 electrons, and the two across it 0.80 each on average. These counts move charge from anions to cations, so they compare only between sites with like neighbours, and to about 0.03 electron. In our tests such counts followed large changes of a gradient, but not always those of about 10%.", "At Y and Se, a coarser mesh of k-points may change the gradient by up to a quarter, or by 0.04 × 10²¹ V/m² where it is small."]}, "run_times": {"this_property": ["r²SCAN single point with electric field gradients (6 atoms, 3,087 k-points): 8 s on 16 vCPUs (AMD EPYC).", "r²SCAN single point with electric field gradients (6 atoms, 1,600 k-points): 39 s on 4 vCPUs (Intel Xeon).", "r²SCAN single point (6 atoms, 675 k-points): 25 s on 4 vCPUs (Intel Xeon).", "Together these used 6.4 vCPU-minutes."]}}